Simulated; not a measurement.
{"formula": "BaCr2PaO8", "space_group": "P-1", "property": "band gap", "method": {"name": "HSE06, without phonons or spin–orbit coupling, but for the values that name the coupling", "program": "dft", "known_error": "In our tests on 44 magnetic insulators of 3d metals, HSE06 missed the measured gap, mostly an edge of absorption, by 0.7 eV on average, and was usually too wide."}, "notes": ["The least direct gap is taken within one spin.", "That is with the moments along c, and is only an estimate, since a magnet's band edges may be other states in the two methods.", "Coordinates of k are in the reciprocal axes of the conventional cell.", "The remaining notes are on the crystal's structure and ground state.", "Few compounds of Pa have been made, so a missing competing phase is likelier than usual.", "r²SCAN+U can choose the wrong magnetic order, or give one to a crystal that really has none.", "With a U, an order of the d orbitals can distort a crystal far more than it really does."], "values": {"band_gap_eV": 2.13, "gap_type": "indirect", "valence_top_at": "zone-boundary point k = (0.5, 0.5, 0.5)", "conduction_bottom_at": "zone-boundary point k = (0.5, 0, 0.5)", "least_direct_gap_eV": 2.16, "least_direct_gap_at": "zone-boundary point k = (0.5, 0.5, 0.5)", "band_gap_with_spin_orbit_eV": 2.13, "sizes_of_the_largest_moments_within_atomic_spheres_μB": {"Cr": 1.43}}, "structure": {"cell": {"a": 5.692, "b": 9.333, "c": 9.466, "alpha": 63.25, "beta": 73.26, "gamma": 73.42}, "sites": [["Ba", "2i", 0.1854, 0.7182, 0.7782], ["Cr", "2i", 0.1431, 0.199, 0.5287], ["Cr", "2i", 0.394, 0.2919, 0.9637], ["Pa", "1a", 0, 0, 0], ["Pa", "1h", 0.5, 0.5, 0.5], ["O", "2i", 0.11, 0.0737, 0.7277], ["O", "2i", 0.1314, 0.6583, 0.5105], ["O", "2i", 0.1987, 0.1122, 0.4055], ["O", "2i", 0.2118, 0.1404, 0.0187], ["O", "2i", 0.2454, 0.4157, 0.0568], ["O", "2i", 0.2973, 0.8014, 0.9972], ["O", "2i", 0.379, 0.3082, 0.4775], ["O", "2i", 0.409, 0.4104, 0.7517]], "relaxed_in": "r²SCAN+U (U = 1 eV on Cr)", "starting_structure": "a calculated one from the Alexandria database"}, "ground_state": {"method": "r²SCAN+U", "program": "dft", "energy_above_hull_meV_per_atom": 196, "band_gap_eV": 0.61, "band_gap_with_spin_orbit_eV": 0.61, "magnetic_order": "ferromagnetic"}, "notes_on_the_results": {"notes": ["Both edges belong to the majority spin.", "Spin–orbit coupling doesn't change the gap in r²SCAN+U on this structure, and so is taken not to change HSE06's.", "The coupling changes the ground state's gap by at most a third, and on average narrows its direct gaps by under a third of the least one, so the bands are taken not to be inverted by it.", "The remaining notes are on the crystal's structure and ground state.", "The crystal's relaxation began in space group P-3m1 with 12 atoms in the primitive cell, and didn't keep that symmetry."]}, "run_times": {"this_property": ["HSE06 single point with band energies (24 atoms, 24 k-points, bands at 6 k-points, spin-polarised): 8.6 min on 32 vCPUs (AMD EPYC)."]}}